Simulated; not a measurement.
{"formula": "Sr2GaGeN", "space_group": "P2_1/m", "property": "electric field gradients and quadrupole couplings", "method": {"name": "r²SCAN", "program": "dft", "known_error": "In our tests on 74 crystals, 83 quadrupole couplings of various elements lay typically 10% from the measured ones, and within 25% four times in five, though small ones can be far off."}, "notes": ["The gradients are for atoms at rest. Vzz is the tensor's principal value of largest size. A coupling is the size of eQVzz/h, for the isotope's tabulated quadrupole moment Q (Stone, IAEA, INDC(NDS)-0833, 2021). A site's number counts its element's sites in the structure's order."], "caution": "The crystal's structure or ground state is in some doubt; see the notes after the results.", "structure": {"cell": {"a": 6.914, "b": 4.065, "c": 8.769, "beta": 108.61}, "sites": [["Sr", "2e", 0.1871, 0.25, 0.3778], ["Sr", "2e", 0.2017, 0.25, 0.9662], ["Ga", "2e", 0.5351, 0.25, 0.7531], ["Ge", "2e", 0.6748, 0.25, 0.2986], ["N", "2e", 0.8223, 0.25, 0.8292]], "relaxed_in": "r²SCAN", "starting_structure": "a calculated one from the Materials Project"}, "values": {"sites": {"Sr1": {"Vzz_1e21_V_per_m2": 4.35, "asymmetry": 0.39, "isotope": "87Sr", "quadrupole_coupling_size_MHz": 32.0, "highest_NQR_line_MHz": 5.28}, "Sr2": {"Vzz_1e21_V_per_m2": -2.16, "asymmetry": 0.5, "isotope": "87Sr", "quadrupole_coupling_size_MHz": 15.9, "highest_NQR_line_MHz": 2.6}, "Ga": {"Vzz_1e21_V_per_m2": 16.6, "asymmetry": 0.47, "Vzz_axis": "along c", "isotope": "69Ga", "quadrupole_coupling_size_MHz": 68.6, "highest_NQR_line_MHz": 35.5}, "Ge": {"Vzz_1e21_V_per_m2": 3.06, "asymmetry": 0.68, "isotope": "73Ge", "quadrupole_coupling_size_MHz": 14.5, "highest_NQR_line_MHz": 2.32}, "N": {"Vzz_1e21_V_per_m2": -2.52, "asymmetry": 0.66, "isotope": "14N", "quadrupole_coupling_size_MHz": 1.24, "highest_NQR_line_MHz": 1.14}}}, "ground_state": {"method": "r²SCAN", "program": "dft", "energy_above_hull_meV_per_atom": 0, "magnetic_order": "none"}, "notes_on_the_results": {"notes": ["By Löwdin's projections, Ga's p orbital along the axis of Vzz holds 0.59 electrons, and the two across it 0.68 each on average. These counts move charge from anions to cations, so they compare only between sites with like neighbours, and to about 0.03 electron. So small an imbalance says little about the gradient.", "The remaining notes are on the crystal's structure and ground state.", "In r²SCAN, a gap as narrow as this crystal's is often half the real one, or less."]}, "run_times": {"this_property": ["r²SCAN single point with electric field gradients (10 atoms, 168 k-points): 19 s on 4 vCPUs (Intel Xeon).", "r²SCAN single point (10 atoms, 168 k-points): 24 s on 4 vCPUs (Intel Xeon).", "Together these used 2.9 vCPU-minutes."]}}